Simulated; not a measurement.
{"formula": "HfGa2", "space_group": "I4_1/amd", "property": "Seebeck coefficient against doping and temperature", "of": {"carriers": "electrons"}, "method": {"name": "Boltzmann equation at a constant relaxation time, on r²SCAN's bands with spin–orbit coupling", "program": "The DFT code and BoltzTraP2 26.3.1", "known_error": "In our tests on six undoped semimetals at 300 K, it had the wrong sign in four, and missed the measured coefficients by 9 to 177 μV/K. In later tests with the DFT code on ScAs and WSi₂, whose bands overlap by over 1 eV, it had the right signs, and missed their small coefficients by up to 7 μV/K. Our only test on a doped crystal whose bands overlap by over 0.1 eV in r²SCAN was Cu₃SbSe₄, which is really a semiconductor, and there it missed measured coefficients by up to 340 μV/K. Our checks add no k-points between the lines that a note describes, so a value can occasionally be off by several times what they show, above all where many bands cross near an edge, as in a supercell."}, "notes": ["Each mass is that of one parabolic band with as many electrons and the same conductivity or Seebeck coefficient. Those are of the electrons alone, and count the undoped crystal's own among them.", "The values without an axis are for grains of all orientations side by side.", "While one sign of carrier conducts, the coefficient depends on how the relaxation time changes with energy, and not on its length. The second set of values has scattering in proportion to the density of states, which in doped crystals missed measurements by more, nearly always falling short, and sometimes had the wrong sign. Among undoped semimetals it had the measured sign in CoSi, NbP, NbAs, TaAs and ScAs, but on r²SCAN's bands not in Fe₂VAl.", "Doping only moves the Fermi level in the static crystal's bands, which is crude at 10²¹ per cm³. Phonon drag and polarons are left out, and whether the crystal can be so doped or so heated isn't calculated."], "caution": "Some of these results are doubtful; see the notes after them.", "values": {"net_doping_per_cm3": [1e+18, 1e+19, 1e+20, 1e+21], "seebeck_coefficient_microvolt_per_K": {"300 K": [4, 4, 3, 2], "600 K": [8, 8, 8, 9], "900 K": [12, 12, 12, 14]}, "seebeck_coefficient_with_scattering_by_density_of_states_microvolt_per_K": {"300 K": [2, 2, 2, 1], "600 K": [7, 7, 7, 7], "900 K": [12, 12, 12, 14]}, "seebeck_coefficient_by_axis_microvolt_per_K": {"a": {"300 K": [5, 5, 4, 2], "600 K": [10, 10, 10, 10], "900 K": [15, 15, 16, 18]}, "c": {"300 K": [0, 0, 0, 1], "600 K": [0, 0, 0, 3], "900 K": [0, 0, 0, 4]}}, "conductivity_over_relaxation_time_1e18_per_ohm_m_s": {"300 K": [330, 330, 330, 330], "600 K": [340, 340, 330, 330], "900 K": [330, 330, 330, 320]}, "conductivity_over_relaxation_time_by_axis_1e18_per_ohm_m_s": {"a": {"300 K": [380, 380, 380, 370], "600 K": [380, 380, 380, 370], "900 K": [380, 380, 380, 370]}, "c": {"300 K": [240, 240, 240, 240], "600 K": [240, 240, 240, 240], "900 K": [230, 230, 230, 230]}}, "undoped_seebeck_coefficient_microvolt_per_K": {"300 K": 4, "600 K": 8, "900 K": 12}, "undoped_seebeck_coefficient_with_scattering_by_density_of_states_microvolt_per_K": {"300 K": 2, "600 K": 7, "900 K": 12}, "undoped_seebeck_coefficient_by_axis_microvolt_per_K": {"a": {"300 K": 5, "600 K": 10, "900 K": 15}, "c": {"300 K": 0, "600 K": 0, "900 K": 0}}, "undoped_conductivity_over_relaxation_time_1e18_per_ohm_m_s": {"300 K": 330, "600 K": 340, "900 K": 330}, "undoped_conductivity_over_relaxation_time_by_axis_1e18_per_ohm_m_s": {"a": {"300 K": 380, "600 K": 380, "900 K": 380}, "c": {"300 K": 240, "600 K": 240, "900 K": 230}}, "undoped_carriers_of_each_sign_per_cm3": {"300 K": 3.4e+21, "600 K": 3.4e+21, "900 K": 3.5e+21}, "fermi_level_above_the_conduction_band_bottom_eV": {"300 K": [1.21, 1.21, 1.21, 1.27], "600 K": [1.21, 1.21, 1.21, 1.27], "900 K": [1.21, 1.21, 1.21, 1.27]}, "conductivity_mass_in_electron_masses": {"300 K": [0.7, 0.7, 0.7, 0.73], "600 K": [0.7, 0.7, 0.7, 0.73], "900 K": [0.7, 0.7, 0.71, 0.72]}, "seebeck_mass_in_electron_masses": {"300 K": [0.37, 0.37, 0.37, 0.42], "600 K": [0.44, 0.44, 0.44, 0.53], "900 K": [0.51, 0.51, 0.52, 0.6]}, "overlap_of_these_bands_eV": 1.58}, "structure": {"origin_choice": 2, "cell": {"a": 4.032, "c": 25.369}, "sites": [["Hf", "8e", 0, 0.25, 0.2997], ["Ga", "8e", 0, 0.25, 0.1242], ["Ga", "8e", 0, 0.25, 0.7865]], "relaxed_in": "r²SCAN", "starting_structure": "a measured one from the Crystallography Open Database"}, "ground_state": {"method": "r²SCAN", "program": "dft", "energy_above_hull_meV_per_atom": 0, "magnetic_order": "none"}, "notes_on_the_results": {"notes": ["The undoped crystal's own electrons and holes change the coefficient by 10 μV/K or more up to 10²¹ per cm³ at 300 K, up to 10²¹ at 600 K and up to 10²¹ at 900 K, and the second set's often at heavier doping and lower temperature too. Those values, of which some even have their sign reversed, hang on the overlap, and on giving electrons and holes the same relaxation time. HSE06 gives these bands no gap.", "The bands have an overlap of 1.58 eV, against an overlap of 1.71 eV without spin–orbit coupling. A narrow gap or an overlap can change much with the method, and these results with it.", "The sums count the calculated bands' states within 1.2 eV of the band edges, with BoltzTraP2's limit on the Fermi function's argument (fd._FD_XMAX) set to 60. For the second set, our script finds the mean squared velocity at each energy in bins of 0.005 meV, on up to eight randomly shifted k-meshes.", "BoltzTraP2 interpolated the bands from 2,248 k-points that symmetry leaves distinct, and misses further points in and around the overlap by about 3 meV. The crystal's lattice planes lie up to 12.7 Å apart, so each k-point near a band edge was put on a line of 12 across the zone, at right angles to those planes. As a check, the sums were repeated with lines of half as many, and with a Fourier series that is smoother from one line to the next, and on a coarser mesh of the interpolated bands, each time with other random shifts. That changes the given tables of Seebeck coefficients and conductivities by 1% or less, with a coefficient's size taken as at least 86 μV/K and at most 500.", "If the real crystal has a gap, even HSE06 may leave it too narrow or closed, since the structure was relaxed without one, which can move the bonds that set it.", "The undoped values hang on the overlap, and the coefficient above all on the assumption that electrons and holes have the same relaxation time.", "No doping that was calculated gives the coefficient the carriers' own sign, so they have no power factor."]}, "run_times": {"this_property": ["r²SCAN+SOC single point with band energies, 7 runs (12 atoms, 256 k-points): from 25 s (bands at 30 k-points) to 62 s (bands at 129 k-points) on 16 vCPUs (AMD EPYC), summing to 5.7 min.", "r²SCAN+SOC single point with band energies, 9 runs (12 atoms, 256 k-points): from 71 s to 3.7 min (both of those: bands at 173 k-points) on 16 vCPUs (Intel Xeon), summing to 21 min.", "BoltzTraP2, band interpolation and Boltzmann transport, 4 runs (12 atoms, 18 bands): from 79 s to 2.6 min (both of those: 2,248 irreducible k-points) on 4 vCPUs (Intel Xeon), summing to 7.7 min.", "Together these used 7.6 vCPU-hours."]}}